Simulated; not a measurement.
{"formula": "CrV(P2O7)2", "space_group": "P1", "property": "a calculation that gave no result", "of": {"calculation": "a switching path"}, "method": {"name": "a switching path, for the crystal as relaxed in r²SCAN+U (U = 1 eV on Cr and 1 eV on V)", "program": "The DFT code for the ground state"}, "notes": ["The remaining notes are on the crystal's structure and ground state.", "In our tests on oxides, the gap in r²SCAN with a U missed measured ones by 0.5 eV on average, and was about as often too wide as too narrow.", "r²SCAN+U can choose the wrong magnetic order, or give one to a crystal that really has none."], "caution": "Some of these results are doubtful; see the notes after them.", "structure": {"cell": {"a": 4.787, "b": 6.928, "c": 7.894, "alpha": 89.52, "beta": 89.23, "gamma": 74.33}, "sites": [["Cr", "1a", -0.0024, 0.0011, -0.0006], ["V", "1a", 0.4315, 0.5405, 0.499], ["P", "1a", 0.4549, 0.1591, 0.7631], ["P", "1a", 0.6053, 0.7672, 0.1798], ["P", "1a", 0.8252, 0.7747, 0.6876], ["P", "1a", 0.9846, 0.3787, 0.2605], ["O", "1a", 0.0726, 0.7141, 0.5577], ["O", "1a", 0.08, 0.1901, 0.1628], ["O", "1a", 0.1806, 0.1029, 0.8035], ["O", "1a", 0.2467, 0.4441, 0.3223], ["O", "1a", 0.3647, 0.8072, 0.0554], ["O", "1a", 0.3858, 0.3471, 0.6462], ["O", "1a", 0.4916, 0.7397, 0.3621], ["O", "1a", 0.6252, 0.6359, 0.6727], ["O", "1a", 0.6338, 0.1822, 0.9122], ["O", "1a", 0.6457, -0.0062, 0.6335], ["O", "1a", 0.783, 0.3733, 0.4145], ["O", "1a", 0.7905, 0.9099, 0.1873], ["O", "1a", 0.8054, 0.5463, 0.1368], ["O", "1a", 0.9288, 0.7804, 0.8645]], "relaxed_in": "r²SCAN+U (U = 1 eV on Cr and 1 eV on V)", "starting_structure": "a calculated one from the Materials Project"}, "ground_state": {"method": "r²SCAN+U", "program": "dft", "energy_above_hull_meV_per_atom": 27, "magnetic_order": "ferromagnetic", "kind_of_order_is_decided_in_this_method": false}, "notes_on_the_results": {"notes": ["Those differ slightly, which adds to the error of any difference between the runs, and can by itself fail a check.", "The polarisation would be the change from a reference, a non-polar structure halfway to the reversed crystal, and each one that DFT was given couldn't be relaxed, or changed too far as it relaxed.", "The remaining notes are on the crystal's structure and ground state.", "The magnetic order is undecided, since the lowest states are too close to rank with confidence.", "The gap depends on the order: in r²SCAN+U and on the same k-points, another state, with opposed spins and no net moment, has a gap that is 0.06 eV wider."]}, "run_times": {"this_calculation": ["r²SCAN+U relaxation, 2 runs (20 atoms, 72 k-points, spin-polarised): 60 s (20 steps) and 2.2 min (22 steps) on 16 vCPUs (AMD EPYC).", "r²SCAN+U single point (20 atoms, 160 k-points, spin-polarised): 27 s on 16 vCPUs (AMD EPYC).", "r²SCAN+U single point (20 atoms, 160 k-points, spin-polarised): 70 s on 16 vCPUs (AMD EPYC).", "Together these used 77 vCPU-minutes."]}}